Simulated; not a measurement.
{"material": "amorphous Zr₃₉Al₂₅Hf₂₅Y₁₁ oxide", "family": "amorphous high-κ oxides", "design": {"base": "Zr", "second": "Al", "second_percent": 25, "third": "Hf", "third_percent": 25, "fourth": "Y", "fourth_percent": 11, "nitrogen": 0}, "nominal_atomic_percent": {"Al": 8.87, "Hf": 8.87, "O": 64.54, "Y": 3.9, "Zr": 13.83}, "method": "One cell of this glass, which learned potentials quenched from the melt and DFT then relaxed. One cell's values scatter about the glass's. Springs kept the hot anions from pairing. So fast a quench leaves more disorder than a real glass has, and the composition may really crystallise or unmix. VASP then calculated the cells in r²SCAN+rVV10 at one k-point, without spin. A cell counts as relaxed if no force is over 0.15 eV/Å. A learned potential proposes how the ions follow a strain or a field, and directions in which it slides are pinned. That can leave one cell's modulus a fifth too high. The moduli are Voigt's averages, an upper bound. Neighbours are counted within 1.32 times the cation's usual distance to its three nearest anions, and their means are over the cations. The mean bond length averages each kind of bond's median. The formation energy is from the elements' crystals and molecules, whose runs had their own cutoff and k-meshes, with no correction. The electrons' responses are plain r²SCAN's. The spectrum is of independent electrons on a finer mesh, with the empty bands raised by HSE06's shift. Tauc's line is fitted where α is 30,000 to 200,000 per cm, and no gap is given where it ends well below the cells' lowest transitions. The index is at 633 nm, from ε∞ in a finite field, with that spectrum's dispersion.", "check_against_measurements": {"summary": "Against measurements on dense films and bulk glasses of oxides and oxynitrides, this method's mean error, and its root-mean-square error in a change, were: density 1% low and 5% (45 cases); Young's modulus 18% low and 21% (29 cases); index 1% high and 3% (34 cases); dielectric constant κ 3% low and 37% (76 cases); Tauc gap 13% low and 23% (31 cases, and 1 with no value). Over amorphous materials of all sorts, they were 1% high and 2% for 50 bond lengths, and 1% high and 13% for 53 coordination numbers. No formation energy or thermal conductivity was compared.", "properties": {"density": {"bar": "met", "least_change_taken_as_resolved": "12%"}, "Young's modulus": {"bar": "missed, with an error in a change of 21% (23% among films), against a bar of 11% and 64% for predicting no change", "least_change_taken_as_resolved": "26%"}, "refractive index": {"bar": "missed, with an error in a change of 4.1% among films, against a bar of 3.5% and 19% for predicting no change", "least_change_taken_as_resolved": "7%"}, "dielectric constant κ": {"bar": "missed, with an error in a change of 37% (45% among films), against a bar of 15% and 90% for predicting no change", "least_change_taken_as_resolved": "57%"}, "Tauc gap": {"bar": "missed, with an error in a change of 23%, against a bar of 9% and 39% for predicting no change", "least_change_taken_as_resolved": "26%"}, "mean bond length": {"bar": "missed, with an error in a change of 2.7% among films, against a bar of 2% and 22% for predicting no change", "least_change_taken_as_resolved": "4%"}, "mean coordination number": {"bar": "missed, with an error in a change of 13% (15% among films), against a bar of 10% and 69% for predicting no change", "least_change_taken_as_resolved": "17%"}}}, "known_limit": "In the comparison with measurements, five of nine films with much La or Zr had a calculated κ of 1.6 to 1.8 times the measured one, though two of LaLuO₃ had a third too little. So a rise in κ that comes from adding either may not be real.", "atoms_in_the_cell": {"Al": 9, "Hf": 9, "O": 64, "Y": 3, "Zr": 14}, "density_g_per_cm3": 5.872, "youngs_modulus_gpa": 140.411, "mean_coordination": 5.857, "mean_bond_length_angstrom": 2.074, "formation_energy_ev_per_atom": -3.583, "bulk_modulus_gpa": 116.363, "shear_modulus_gpa": 54.051, "failures": [], "structure_from_the_learned_potential": {"cubic_cell_side_angstrom": 10.78, "positions_angstrom": {"Al": [[1.952, 2.987, 2.142], [6.27, 2.211, 3.618], [5.262, 8.257, 0.77], [4.784, 3.691, 6.314], [2.43, 1.405, 10.623], [4.662, 10.377, 4.798], [7.249, 3.143, 0.735], [7.131, 9.332, 5.649], [0.617, 6.934, 9.277]], "Hf": [[0.192, 3.968, 6.493], [1.66, 5.418, 3.897], [10.221, 4.873, 1.427], [0.008, 9.691, 0.599], [4.853, 4.895, 1.74], [3.255, 6.115, 7.212], [2.079, 8.833, 6.569], [3.675, 0.77, 7.68], [7.648, 4.212, 5.954]], "O": [[2.513, 1.491, 2.941], [6.114, 3.217, 2.188], [0.874, 8.086, 10.61], [6.315, 8.249, 4.523], [0.464, 3.707, 2.734], [6.831, 8.007, 1.789], [7.74, 5.968, 5.218], [1.748, 10.449, 7.763], [2.289, 1.847, 8.909], [7.562, 5.712, 9.051], [5.035, 1.749, 8.664], [2.352, 6.853, 5.408], [7.894, 1.514, 3.68], [3.865, 4.238, 7.986], [3.063, 6.73, 3.056], [4.896, 6.553, 8.356], [4.382, 6.65, 0.854], [6.521, 4.957, 0.49], [9.235, 4.919, 7.248], [7.052, 10.225, 8.976], [10.464, 2.996, 8.508], [4.359, 5.334, 5.655], [8.671, 5.886, 2.011], [5.559, 10.069, 1.051], [0.028, 5.517, 5.171], [6.069, 3.223, 5.022], [10.072, 7.752, 8.263], [7.189, 1.302, 0.743], [1.458, 4.971, 7.77], [9.19, 3.013, 5.58], [7.153, 3.13, 9.652], [9.017, 8.784, 10.556], [0.604, 1.903, 6.312], [1.126, 8.884, 2.316], [6.27, 4.03, 7.342], [3.485, 8.878, 0.837], [1.662, 0.126, 0.671], [4.389, 9.983, 8.762], [0.271, 0.446, 4.282], [0.783, 6.201, 2.187], [9.453, 0.223, 7.157], [0.352, 8.709, 5.646], [3.099, 4.217, 2.588], [5.643, 5.942, 3.31], [3.765, 2.21, 6.14], [9.008, 3.505, 0.561], [7.636, 8.455, 7.103], [1.827, 3.694, 5.063], [9.518, 10.066, 2.126], [3.984, 9.226, 3.634], [5.773, 10.333, 6.162], [10.256, 0.026, 9.694], [1.938, 7.532, 8.067], [8.442, 10.048, 4.744], [10.088, 5.674, 10.229], [4.045, 1.184, 0.441], [3.086, 10.657, 5.66], [9.258, 7.72, 4.005], [1.924, 5.866, 10.259], [4.156, 4.156, 10.556], [5.275, 0.703, 3.515], [4.137, 8.12, 6.496], [6.131, 8.007, 10.026], [1.722, 2.935, 0.393]], "Y": [[9.541, 7.032, 6.193], [7.386, 10.502, 2.312], [7.919, 6.912, 0.065]], "Zr": [[8.903, 4.18, 9.264], [3.618, 10.535, 1.915], [2.441, 4.084, 9.509], [2.088, 1.672, 4.922], [5.638, 8.546, 8.167], [5.871, 0.657, 10.109], [0.264, 1.053, 8.179], [7.503, 6.893, 3.375], [4.384, 7.196, 4.477], [10.551, 9.225, 3.722], [5.715, 4.755, 9.227], [8.906, 9.472, 8.663], [9.36, 1.041, 5.155], [2.309, 7.234, 1.147]]}}, "structure_relaxed_by_dft": {"cubic_cell_side_angstrom": 10.769, "positions_angstrom": {"Al": [[1.938, 2.983, 2.144], [6.264, 2.208, 3.612], [5.254, 8.253, 0.763], [4.77, 3.69, 6.302], [2.429, 1.411, 10.615], [4.66, 10.369, 4.784], [7.242, 3.135, 0.732], [7.122, 9.334, 5.649], [0.623, 6.933, 9.266]], "Hf": [[0.194, 3.963, 6.484], [1.66, 5.42, 3.901], [10.216, 4.859, 1.426], [0.011, 9.687, 0.6], [4.845, 4.884, 1.734], [3.243, 6.117, 7.211], [2.084, 8.827, 6.544], [3.69, 0.764, 7.663], [7.639, 4.201, 5.955]], "O": [[2.51, 1.496, 2.937], [6.105, 3.218, 2.184], [0.871, 8.08, 10.6], [6.31, 8.254, 4.524], [0.458, 3.699, 2.75], [6.815, 7.992, 1.785], [7.732, 5.952, 5.208], [1.762, 10.448, 7.746], [2.304, 1.841, 8.904], [7.558, 5.699, 9.04], [5.032, 1.758, 8.659], [2.349, 6.87, 5.404], [7.886, 1.514, 3.676], [3.845, 4.232, 7.963], [3.063, 6.72, 3.053], [4.89, 6.539, 8.357], [4.385, 6.642, 0.847], [6.511, 4.94, 0.479], [9.214, 4.908, 7.241], [7.045, 10.224, 8.955], [10.495, 3.011, 8.51], [4.334, 5.326, 5.641], [8.66, 5.868, 2.012], [5.554, 10.055, 1.048], [0.032, 5.518, 5.171], [6.059, 3.226, 5.012], [10.046, 7.73, 8.273], [7.18, 1.302, 0.749], [1.443, 4.99, 7.763], [9.191, 3.014, 5.571], [7.155, 3.113, 9.638], [8.999, 8.792, 10.562], [0.606, 1.899, 6.307], [1.137, 8.876, 2.31], [6.252, 4.022, 7.332], [3.482, 8.871, 0.831], [1.672, 0.126, 0.675], [4.391, 9.971, 8.759], [0.279, 0.446, 4.276], [0.778, 6.195, 2.192], [9.443, 0.237, 7.161], [0.341, 8.702, 5.654], [3.087, 4.215, 2.579], [5.635, 5.936, 3.305], [3.772, 2.199, 6.131], [8.999, 3.498, 0.569], [7.62, 8.444, 7.097], [1.832, 3.692, 5.066], [9.516, 10.06, 2.133], [3.983, 9.212, 3.626], [5.759, 10.332, 6.161], [10.265, 0.014, 9.68], [1.928, 7.541, 8.055], [8.437, 10.038, 4.752], [10.092, 5.66, 10.228], [4.043, 1.193, 0.443], [3.081, 10.639, 5.637], [9.242, 7.718, 4.002], [1.929, 5.87, 10.243], [4.134, 4.148, 10.543], [5.26, 0.71, 3.511], [4.136, 8.106, 6.498], [6.136, 8.001, 10.013], [1.7, 2.933, 0.397]], "Y": [[9.523, 7.027, 6.197], [7.388, 10.481, 2.305], [7.913, 6.903, 0.061]], "Zr": [[8.904, 4.173, 9.256], [3.606, 10.528, 1.911], [2.417, 4.077, 9.492], [2.083, 1.662, 4.916], [5.632, 8.524, 8.154], [5.863, 0.658, 10.099], [0.285, 1.054, 8.174], [7.497, 6.879, 3.369], [4.391, 7.186, 4.47], [10.545, 9.211, 3.72], [5.703, 4.724, 9.21], [8.894, 9.472, 8.661], [9.357, 1.041, 5.156], [2.31, 7.225, 1.146]]}}, "run_times": ["melt and quench on the learned potential PET-MAD-S 1.6 (with VASP's single points, to correct its pressure), 6 runs (99 to 104 atoms): 7,538 to 12,922 s each on 4 vCPUs (AMD EPYC, Intel Xeon).", "r²SCAN+rVV10 relaxation in VASP, 6 runs (99 to 104 atoms): 264 to 439 s each on 16 vCPUs (AMD EPYC, Intel Xeon).", "r²SCAN response to a field in VASP, 4 runs (99 to 104 atoms): 768 to 2,508 s each on 16 vCPUs (AMD EPYC, Intel Xeon).", "r²SCAN+rVV10 force constants in VASP, 4 runs (99 to 104 atoms): 525 to 1,075 s each on 16 vCPUs (AMD EPYC, Intel Xeon).", "r²SCAN+rVV10 elastic constants in VASP, 6 runs (99 to 104 atoms): 896 to 1,449 s each on 16 vCPUs (AMD EPYC, Intel Xeon).", "HSE06 levels in VASP, 4 runs (99 to 104 atoms): 158 to 380 s each on 16 vCPUs (AMD EPYC, Intel Xeon).", "r²SCAN optical spectrum in VASP, 4 runs (99 to 104 atoms): 450 to 997 s each on 16 vCPUs (AMD EPYC, Intel Xeon)."]}